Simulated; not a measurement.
{"series": "Adatoms on Co(0001) with Ga in a quarter of its top layer", "what_changes": "the adatom", "about": "These values are gathered from the members' own records, and the series may have further members that aren't given here. A pair of members is compared in the methods that have both. The methods disagree on it if two put it in opposite orders, each by more than any stated margin, and it's otherwise too close to tell if one is within that margin. Signs are counted likewise. A percentage is null where the mean size is within the margin. Agreement between methods doesn't show that they're right.", "quantities": [{"quantity": "barrier for hopping, in the easiest direction, in eV", "methods_and_checks": ["Plane-wave PAW in the DFT code. Sites and paths were searched on a learned potential that was corrected to each member's first method, and were converged in every semilocal one, while any hybrid's values are single points. A barrier for hopping is the highest saddle on the lowest route that was found from the adatom's lowest site to a copy of it, less that site's energy. On flat faces, mostly of metals, r²SCAN+rVV10's barriers have a median error of 26% against 87 measurements, which misses our mark of 20%. No strained, capped, alloyed or partly covered metal was among them."], "members": [{"member": "Co", "RPBE": 0.654, "r²SCAN+rVV10": 0.506}, {"member": "Cu", "RPBE": 0.332, "r²SCAN+rVV10": 0.367}, {"member": "Mo", "RPBE": 0.894, "r²SCAN+rVV10": 0.448}, {"member": "Ru", "RPBE": 0.603, "r²SCAN+rVV10": 0.654}], "agreement": {"margin": 0.02, "r²SCAN+rVV10 against RPBE": {"on_each_member's_sign": {"agree": 4, "disagree": 0}, "on_each_pair's_order": {"agree": 3, "disagree": 3}, "mean_difference": -0.127, "mean_absolute_difference_as_percent_of_the_mean_size": 27.4, "mean_absolute_difference_in_changes_between_members_as_percent_of_their_mean_size": 96.4}}}, {"quantity": "adsorption energy, in eV", "methods_and_checks": ["Plane-wave PAW in the DFT code. Sites and paths were searched on a learned potential that was corrected to each member's first method, and were converged in every semilocal one, while any hybrid's values are single points. An adsorption energy is from the clean slab and the free atom, and is negative where the atom binds. Against 26 measured adsorption energies of metal atoms, nearly all on metals, r²SCAN+rVV10's median error is 26% (0.53 eV; always guessing the measured median gives 15%), and it binds too strongly in 21. That misses our mark of 10%."], "members": [{"member": "Co", "RPBE": -3.226, "r²SCAN+rVV10": -3.486}, {"member": "Cu", "RPBE": -2.437, "r²SCAN+rVV10": -3.114}, {"member": "Mo", "RPBE": -3.218, "r²SCAN+rVV10": -2.788}, {"member": "Ru", "RPBE": -4.039, "r²SCAN+rVV10": -4.587}], "agreement": {"margin": 0.02, "r²SCAN+rVV10 against RPBE": {"on_each_member's_sign": {"agree": 4, "disagree": 0}, "on_each_pair's_order": {"agree": 4, "disagree": 1, "too_close_to_tell": 1}, "mean_difference": -0.264, "mean_absolute_difference_as_percent_of_the_mean_size": 14.8, "mean_absolute_difference_in_changes_between_members_as_percent_of_their_mean_size": 75.0}}}, {"quantity": "barrier for exchange with a surface atom, in eV", "methods_and_checks": ["Plane-wave PAW in the DFT code. Sites and paths were searched on a learned potential that was corrected to each member's first method, and were converged in every semilocal one, while any hybrid's values are single points. In an exchange the adatom takes a surface atom's place, and that atom becomes the adatom. On flat faces, mostly of metals, r²SCAN+rVV10's barriers have a median error of 26% against 87 measurements, which misses our mark of 20%. No strained, capped, alloyed or partly covered metal was among them."], "members": [{"member": "Mo", "RPBE": 1.257, "r²SCAN+rVV10": 1.099}, {"member": "Ru", "RPBE": 1.131, "r²SCAN+rVV10": 1.235}], "agreement": {"margin": 0.02, "r²SCAN+rVV10 against RPBE": {"on_each_member's_sign": {"agree": 2, "disagree": 0}, "on_each_pair's_order": {"agree": 0, "disagree": 1}, "mean_difference": -0.027, "mean_absolute_difference_as_percent_of_the_mean_size": 11.0, "mean_absolute_difference_in_changes_between_members_as_percent_of_their_mean_size": 207.9}}}]}